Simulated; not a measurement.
{"formula": "NbIr5Al4", "space_group": "P4/mmm", "property": "plasma frequency and Fermi velocity", "method": {"name": "r²SCAN", "program": "The DFT code and BoltzTraP2 26.3.1", "known_error": "In our tests on 28 metals, its plasma frequencies missed the measured ones by 13% in the median and were mostly too high, most of all in the magnets Fe and FeSn, at 1.7 and 2.6 times the measured."}, "notes": ["BoltzTraP2 interpolated the bands from 366 irreducible k-points. The sums over the Fermi surface are at 300 K, without spin–orbit coupling. The plasma frequency is Drude's, unscreened. All electrons are taken to have one mean free path λ, which isn't calculated. Correlations that make electrons heavier are left out."], "structure": {"cell": {"a": 2.94, "c": 16.068}, "sites": [["Nb", "1a", 0, 0, 0], ["Ir", "1d", 0.5, 0.5, 0.5], ["Ir", "2h", 0.5, 0.5, 0.1199], ["Ir", "2h", 0.5, 0.5, 0.3116], ["Al", "2g", 0, 0, 0.2128], ["Al", "2g", 0, 0, 0.4047]], "relaxed_in": "r²SCAN", "starting_structure": "a calculated one from the Alexandria database"}, "values": {"plasma_frequency_eV": 5.27, "rms_fermi_velocity_1e5_m_per_s": 9.0, "resistivity_times_mean_free_path_1e-16_ohm_m2": 16.7, "lowest_plasma_frequency_eV": 4.85, "highest_plasma_frequency_eV": 5.47, "resistivity_times_mean_free_path_along_best_axis_1e-16_ohm_m2": 15.0, "resistivity_times_mean_free_path_along_worst_axis_1e-16_ohm_m2": 21.3}, "ground_state": {"method": "r²SCAN", "program": "dft", "energy_above_hull_meV_per_atom": 0, "magnetic_order": "none"}, "notes_on_the_results": {"notes": ["The plasma frequency is 5.47 eV in the ab plane and 4.85 along c, with a root mean square of 5.27. On their own k-mesh, these sums have 0.18 states per eV and atom at the Fermi level.", "The resistivity times λ is 15.0 × 10⁻¹⁶ Ω m² in the ab plane and 21.3 along c, with a harmonic mean of 16.7."]}, "run_times": {"this_property": ["r²SCAN single point with band energies (10 atoms, 507 k-points, bands at 63 k-points): 22 s on 4 vCPUs (AMD EPYC).", "r²SCAN single point with band energies, 4 runs (10 atoms, 507 k-points): from 10 s (bands at 156 k-points) to 13 s (bands at 366 k-points) on 16 vCPUs (AMD EPYC), summing to 44 s.", "BoltzTraP2, band interpolation and Boltzmann transport, 3 runs (10 atoms): from 18 s (9 bands, 63 irreducible k-points) to 20 s (10 bands, 156 irreducible k-points) on 4 vCPUs (Intel Xeon), summing to 56 s.", "Together these used 17 vCPU-minutes."]}}